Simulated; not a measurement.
{"formula": "PtAgAu6", "space_group": "P4/mmm", "property": "Bader charges", "method": {"name": "r²SCAN, with Bader's analysis of the density", "program": "our DFT code", "known_error": "In our tests on over 100 crystals, our DFT code's and VASP's mean charges of an element differed by 0.01 e in the median, and by about 0.3 e at most, in perchlorates, where our DFT code's match a calculation with all the electrons."}, "notes": ["A Bader charge is not an oxidation state: in a salt it's usually smaller, and in an alloy it also counts how the atoms share the space.", "Our own script averages the atoms' charges, and gives any maximum of the density on a bond between two like atoms of a non-metal or metalloid to those atoms.", "Electrons between the atoms, as in an electride, count as an atom's unless the density has a maximum there.", "The values leave out spin–orbit coupling."], "values": {"mean_charges_e": {"Pt": -0.12, "Ag": 0.31, "Au": -0.03}, "mean_basin_volumes_Å3": {"Pt": 17.5, "Ag": 15.0, "Au": 17.5}}, "structure": {"cell": {"a": 5.758, "c": 4.142}, "sites": [["Pt", "1a", 0, 0, 0], ["Ag", "1c", 0.5, 0.5, 0], ["Au", "2f", 0, 0.5, 0], ["Au", "4k", 0.2486, 0.2486, 0.5]], "relaxed_in": "r²SCAN", "starting_structure": "a calculated one from the Alexandria database"}, "ground_state": {"method": "r²SCAN", "program": "our DFT code", "energy_above_hull_meV_per_atom": 10, "magnetic_order": "none"}, "run_times": {"this_property": ["Our DFT code, r²SCAN single point with Bader charges (8 atoms, 648 k-points): 25 s on 4 vCPUs (AMD EPYC)."]}}